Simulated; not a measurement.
{"material": "Co(0001) on LiTaO₃(10−10) (lithium niobate structure)", "family": "metal films on oxides and halides", "design": {"metal": "Co(0001)", "substrate": "LiTaO3(10-10)"}, "interface": "Co(0001) on LiTaO₃(10−10) (lithium niobate structure)", "metal_structure": "hcp", "model": "A clean film on a clean face, at 0 K. It is strained to a common cell with at least six of its atoms to a layer, and never to a smaller one or a multiple of that, even where the two lattices match, so it usually meets the face at many different sites. The work of adhesion is the work to part them, or twice the metal's surface energy if that is less. The contact angle follows from it by the Young–Dupré equation.", "method": "r²SCAN+rVV10 with PAW at 450 eV, in the DFT code. The learned potential PET-MAD searched for the face's reconstruction and the film's placing, and DFT relaxed the lowest that it found, with the ceramic's lower half held and the film's outer layers rigid. There is no dipole correction. Each material's crystal and surface energy, and an insulator's band edges, were calculated once beforehand, and aren't among this design's timed runs.", "check_against_measurements": {"summary": "The work of adhesion was compared with published wetting, mostly read at second hand (Harding 1970, Ogino 1973, Li 1992, Gladkikh 2015, and others). Nearly all is of liquid drops, whose works were divided by 0.78, the median ratio of the liquids' measured tensions to the calculated surface energies. On 46 pairs, changes were 0.73 J/m² off, against 0.84 for predicting none, but changes of substrate alone were no better than predicting none, and Fe, Co and Ni on silica came out about 1 J/m² too low. So the least change is supported only for a change of metal. A single contact angle, fitted to all pairs, does better, at 0.60. Pairs that reacted in the laboratory were left out, though some are allowed here, such as Ti on MgO. The angle was not scored, and the height and the barrier are unchecked. Three pairs that were found later, on Y₂O₃ and BaTiO₃, were missed by 0.4 to 0.6 J/m², and leave those figures nearly as they are. Only 16 of the listed crystals were compared, so the rest are unchecked, as are films of Sb, Bi and compounds.", "properties": {"work of adhesion": {"bar": "missed, with an error in a change of 0.73 J/m² where at most 0.45 was allowed, and 73% of signs right where 80% were needed", "least_change_taken_as_resolved": "0.8 J/m²"}}, "failed": {"a work of adhesion's change between two substrates": "an error in a change of 0.68 J/m², against a bar of 0.45 and 0.60 for predicting no change"}}, "warnings": ["The pair was screened for reactions by a potential with no spin, which can miss this metal's.", "There is no Hubbard U, and no spin unless the metal is a magnet, so electrons that pass to the oxide's cations are poorly described."], "work_of_adhesion_J_per_m2": 1.22, "work_to_part_J_per_m2": 1.22, "work_to_part_before_sides_relax_J_per_m2": 2.31, "work_to_part_by_PET_MAD_J_per_m2": 1.33, "given_back_as_sides_relax_J_per_m2": {"film": 0.2, "ceramic": 0.88}, "contact_angle_degrees": 121, "metal_surface_energy_J_per_m2": 2.55, "ceramic_surface_energy_mean_of_both_faces_J_per_m2": 1.66, "first_layer_above_highest_ceramic_atom_angstrom": 1.53, "first_layer_to_nearest_ceramic_atom": {"Co–O": {"least_angstrom": 1.94, "mean_angstrom": 2.44, "film_atoms": 26, "film_atoms_near_the_least": 13, "near_means_within_angstrom": 0.35}, "Co–Li": {"least_angstrom": 2.57, "mean_angstrom": 3.24, "film_atoms": 26, "film_atoms_near_the_least": 11, "near_means_within_angstrom": 0.35}, "Co–Ta": {"least_angstrom": 2.39, "mean_angstrom": 3.19, "film_atoms": 26, "film_atoms_near_the_least": 6, "near_means_within_angstrom": 0.35}}, "in_the_top_angstrom_of_a_cell_of_the_bare_face": "4 O and 2 Li", "area_angstrom2": 140.8, "film_principal_strains": [0.0477, -0.0173], "angle_as_laid_between_film_shortest_in_plane_bond_and_face_shortest_repeat_degrees": 0.0, "k_mesh": [5, 1, 1], "electron_barrier_with_HSE06_edges_eV": 1.38, "ceramic_HSE06_gap_on_its_mesh_eV": 5.48, "barrier_range_over_the_middle_atoms_eV": 1.41, "barrier_definition": "The bulk's HSE06 conduction edge, lined up on the electrostatic potential at the slab's middle atoms, less the slab's r²SCAN+rVV10 Fermi level. The range is the span of those atoms' line-ups. That span is between single sites of a thin, relaxed slab, and isn't the mean's error. In 173 test designs the innermost atoms alone moved the mean by at most about 0.25 eV.", "bulk_HSE06_and_r2SCAN_edges_seconds_on_16_CPUs": 25, "crystals": ["LiTaO₃ is indexed in R3c, with a = 5.116 Å, c = 13.763 Å, as DFT relaxed it. It started from the Crystallography Open Database's entry 2101846, which PET-MAD relaxed first."], "structure_relaxed_by_PET_MAD": {"cell_angstrom": [[-1.782, 4.795, 0.0], [-25.801, -9.59, 0.0], [0.0, 0.0, 27.187]], "elements": ["O", "O", "O", "O", "O", "O", "O", "O", "Li", "Li", "Li", "Li", "Ta", "Ta", "Ta", "Ta", "O", "O", "O", "O", "O", "O", "O", "O", "O", "O", "O", "O", "Li", "Li", "Li", "Li", "Ta", "Ta", "Ta", "Ta", "O", "O", "O", "O", "O", "O", "O", "O", "O", "O", "O", "O", "Li", "Li", "Li", "Li", "Ta", "Ta", "Ta", "Ta", "O", "O", "O", "O", "O", "O", "O", "O", "O", "O", "O", "O", "Li", "Li", "Li", "Li", "Ta", "Ta", "Ta", "Ta", "O", "O", "O", "O", "O", "O", "O", "O", "O", "O", "O", "O", "Li", "Li", "Li", "Li", "Ta", "Ta", "Ta", "Ta", "O", "O", "O", "O", "O", "O", "O", "O", "O", "O", "O", "O", "Li", "Li", "Li", "Li", "Ta", "Ta", "Ta", "Ta", "O", "O", "O", "O", "Co", "Co", "Co", "Co", "Co", "Co", "Co", "Co", "Co", "Co", "Co", "Co", "Co", "Co", "Co", "Co", "Co", "Co", "Co", "Co", "Co", "Co", "Co", "Co", "Co", "Co", "Co", "Co", "Co", "Co", "Co", "Co", "Co", "Co", "Co", "Co", "Co", "Co", "Co", "Co", "Co", "Co", "Co", "Co", "Co", "Co", "Co", "Co", "Co", "Co", "Co", "Co", "Co", "Co", "Co", "Co", "Co", "Co", "Co", "Co", "Co", "Co", "Co", "Co", "Co", "Co", "Co", "Co", "Co", "Co", "Co", "Co", "Co", "Co", "Co", "Co", "Co", "Co", "Co", "Co", "Co", "Co", "Co", "Co", "Co", "Co", "Co", "Co", "Co", "Co", "Co", "Co", "Co", "Co", "Co", "Co", "Co", "Co", "Co", "Co", "Co", "Co", "Co", "Co"], "positions_angstrom": [[-14.288, -0.324, 5.5], [-27.188, -5.12, 5.5], [-6.363, -1.895, 5.5], [-19.264, -6.69, 5.5], [-5.072, 1.772, 6.428], [-17.973, -3.023, 6.428], [-10.917, -2.257, 6.429], [-23.818, -7.052, 6.429], [-4.537, -1.643, 6.149], [-17.438, -6.438, 6.149], [-12.741, 0.679, 6.149], [-25.642, -4.116, 6.149], [-8.908, 1.935, 6.781], [-21.809, -2.86, 6.781], [-0.813, -0.092, 6.781], [-13.714, -4.887, 6.781], [-9.426, 0.166, 6.499], [-22.327, -4.629, 6.499], [-2.361, 0.91, 6.499], [-15.262, -3.885, 6.499], [-8.408, -1.944, 7.792], [-21.309, -6.739, 7.792], [-2.968, 3.173, 7.793], [-15.869, -1.622, 7.793], [-12.737, -3.861, 8.012], [-25.638, -8.656, 8.012], [-7.499, 1.798, 8.012], [-20.4, -2.998, 8.012], [-1.18, 2.362, 8.211], [-14.081, -2.434, 8.211], [-7.583, -0.162, 8.21], [-20.484, -4.957, 8.21], [-3.961, 1.321, 7.727], [-16.862, -3.474, 7.727], [-10.369, -1.19, 7.727], [-23.27, -5.986, 7.727], [-4.291, -0.567, 7.999], [-17.191, -5.362, 7.999], [-11.852, 0.025, 8.0], [-24.752, -4.77, 8.0], [-5.011, 1.967, 9.244], [-17.911, -2.828, 9.244], [-10.742, -2.364, 9.244], [-23.642, -7.16, 9.244], [-9.138, 0.026, 9.415], [-22.039, -4.769, 9.415], [-2.234, 1.204, 9.415], [-15.135, -3.591, 9.415], [-8.635, -3.21, 9.463], [-21.536, -8.005, 9.463], [-2.185, -0.812, 9.463], [-15.085, -5.607, 9.463], [-13.212, 0.546, 9.463], [-26.113, -4.249, 9.463], [-4.98, -1.851, 9.463], [-17.88, -6.646, 9.463], [-13.529, -1.327, 9.662], [-26.43, -6.122, 9.662], [-6.443, -0.639, 9.662], [-19.344, -5.434, 9.662], [-12.719, -3.664, 10.796], [-25.608, -8.463, 10.795], [-7.305, 1.657, 10.8], [-20.208, -3.135, 10.784], [-3.988, -0.837, 10.858], [-16.892, -5.572, 10.834], [-11.794, 0.405, 10.891], [-24.692, -4.381, 10.838], [-5.079, 0.825, 10.805], [-18.113, -4.005, 10.728], [-11.528, -1.548, 10.795], [-24.499, -6.336, 10.742], [-8.024, -0.221, 10.884], [-20.961, -5.032, 10.887], [-1.574, 2.099, 10.888], [-14.481, -2.696, 10.885], [-8.47, -2.094, 11.176], [-21.314, -6.917, 11.101], [-3.102, 3.295, 11.11], [-15.986, -1.475, 11.187], [-9.248, 0.499, 12.196], [-22.23, -4.427, 12.219], [-2.194, 0.851, 12.225], [-15.088, -3.928, 12.252], [-13.692, -1.628, 12.626], [-26.528, -6.366, 12.48], [-6.619, -0.617, 12.443], [-19.606, -5.328, 12.472], [-1.812, 4.792, 12.538], [-14.779, -0.003, 12.659], [-6.354, -2.546, 12.572], [-19.528, -7.284, 12.855], [-4.491, 3.726, 12.466], [-17.485, -1.03, 12.429], [-9.239, -3.376, 12.464], [-22.144, -8.185, 12.43], [-5.11, 1.813, 12.611], [-17.941, -2.972, 12.468], [-10.908, -2.368, 12.492], [-23.719, -6.963, 12.44], [-4.087, -0.593, 13.811], [-17.188, -5.492, 13.747], [-11.312, -0.052, 13.764], [-24.72, -4.595, 13.74], [-8.705, -2.338, 14.074], [-21.35, -7.195, 13.858], [-3.231, 3.515, 13.849], [-16.37, -1.208, 13.955], [-9.192, -0.532, 13.741], [-21.484, -5.321, 13.72], [-1.975, 2.056, 13.71], [-15.172, -2.668, 13.701], [-12.238, -1.871, 13.814], [-25.082, -6.625, 13.713], [-5.786, 0.458, 13.757], [-18.655, -4.219, 13.689], [-12.525, -3.771, 14.228], [-25.708, -8.4, 13.967], [-7.585, 1.143, 14.282], [-20.481, -3.699, 14.313], [-30.559, -1.213, 15.723], [-29.668, -3.545, 16.037], [-31.235, -5.54, 15.746], [-32.008, -3.194, 15.949], [-33.531, -5.165, 16.084], [-35.109, -7.167, 15.785], [-34.433, -2.797, 15.822], [-35.867, -4.684, 15.88], [-37.413, -6.949, 15.736], [-38.983, -8.937, 15.815], [-38.401, -4.604, 15.743], [-39.816, -6.469, 16.138], [-41.285, -8.498, 15.796], [-42.708, -10.628, 15.793], [-42.16, -6.209, 15.951], [-43.675, -8.163, 15.969], [-45.119, -10.216, 15.702], [-46.658, -12.255, 15.858], [-46.021, -7.83, 15.987], [-47.619, -9.721, 15.879], [-49.116, -11.886, 15.742], [-50.616, -13.986, 15.694], [-50.052, -9.468, 16.015], [-51.527, -11.458, 15.989], [-53.073, -13.47, 15.8], [-53.938, -11.102, 16.007], [-28.496, -4.57, 17.74], [-29.496, -2.092, 17.795], [-30.977, -4.197, 17.788], [-31.824, -1.659, 17.719], [-33.347, -3.689, 17.816], [-34.92, -5.843, 17.775], [-32.406, -6.207, 17.776], [-35.751, -3.328, 17.773], [-37.263, -5.429, 17.669], [-38.671, -7.486, 17.787], [-36.322, -7.862, 17.729], [-39.616, -4.939, 17.789], [-41.19, -7.149, 17.821], [-42.598, -9.162, 17.726], [-40.222, -9.483, 17.791], [-43.556, -6.726, 17.793], [-45.019, -8.811, 17.788], [-46.507, -10.751, 17.686], [-44.11, -11.082, 17.76], [-47.433, -8.355, 17.821], [-48.929, -10.461, 17.758], [-50.381, -12.484, 17.723], [-48.015, -12.718, 17.75], [-51.362, -10.015, 17.8], [-52.854, -12.11, 17.798], [-51.93, -14.378, 17.736], [-30.513, -1.162, 19.684], [-29.622, -3.56, 19.684], [-31.127, -5.588, 19.684], [-32.018, -3.191, 19.684], [-33.523, -5.22, 19.684], [-35.028, -7.248, 19.684], [-34.414, -2.822, 19.684], [-35.919, -4.851, 19.684], [-37.424, -6.88, 19.684], [-38.929, -8.908, 19.684], [-38.315, -4.482, 19.684], [-39.82, -6.511, 19.684], [-41.325, -8.539, 19.684], [-42.83, -10.568, 19.684], [-42.216, -6.142, 19.684], [-43.721, -8.171, 19.684], [-45.226, -10.199, 19.684], [-46.731, -12.228, 19.684], [-46.117, -7.802, 19.684], [-47.622, -9.83, 19.684], [-49.127, -11.859, 19.684], [-50.632, -13.888, 19.684], [-50.018, -9.462, 19.684], [-51.523, -11.49, 19.684], [-53.028, -13.519, 19.684], [-53.919, -11.121, 19.684], [-28.526, -4.482, 21.687], [-29.418, -2.084, 21.687], [-30.922, -4.113, 21.687], [-31.814, -1.716, 21.687], [-33.318, -3.744, 21.687], [-34.823, -5.773, 21.687], [-32.427, -6.142, 21.687], [-35.714, -3.375, 21.687], [-37.219, -5.404, 21.687], [-38.724, -7.433, 21.687], [-36.328, -7.802, 21.687], [-39.615, -5.035, 21.687], [-41.12, -7.064, 21.687], [-42.625, -9.093, 21.687], [-40.229, -9.462, 21.687], [-43.516, -6.695, 21.687], [-45.021, -8.724, 21.687], [-46.526, -10.752, 21.687], [-44.13, -11.121, 21.687], [-47.417, -8.355, 21.687], [-48.922, -10.384, 21.687], [-50.427, -12.412, 21.687], [-48.031, -12.781, 21.687], [-51.318, -10.015, 21.687], [-52.823, -12.044, 21.687], [-51.932, -14.441, 21.687]]}, "structure_relaxed_by_DFT": {"cell_angstrom": [[-1.782, 4.795, 0.0], [-25.801, -9.59, 0.0], [0.0, 0.0, 27.187]], "elements": ["O", "O", "O", "O", "O", "O", "O", "O", "Li", "Li", "Li", "Li", "Ta", "Ta", "Ta", "Ta", "O", "O", "O", "O", "O", "O", "O", "O", "O", "O", "O", "O", "Li", "Li", "Li", "Li", "Ta", "Ta", "Ta", "Ta", "O", "O", "O", "O", "O", "O", "O", "O", "O", "O", "O", "O", "Li", "Li", "Li", "Li", "Ta", "Ta", "Ta", "Ta", "O", "O", "O", "O", "O", "O", "O", "O", "O", "O", "O", "O", "Li", "Li", "Li", "Li", "Ta", "Ta", "Ta", "Ta", "O", "O", "O", "O", "O", "O", "O", "O", "O", "O", "O", "O", "Li", "Li", "Li", "Li", "Ta", "Ta", "Ta", "Ta", "O", "O", "O", "O", "O", "O", "O", "O", "O", "O", "O", "O", "Li", "Li", "Li", "Li", "Ta", "Ta", "Ta", "Ta", "O", "O", "O", "O", "Co", "Co", "Co", "Co", "Co", "Co", "Co", "Co", "Co", "Co", "Co", "Co", "Co", "Co", "Co", "Co", "Co", "Co", "Co", "Co", "Co", "Co", "Co", "Co", "Co", "Co", "Co", "Co", "Co", "Co", "Co", "Co", "Co", "Co", "Co", "Co", "Co", "Co", "Co", "Co", "Co", "Co", "Co", "Co", "Co", "Co", "Co", "Co", "Co", "Co", "Co", "Co", "Co", "Co", "Co", "Co", "Co", "Co", "Co", "Co", "Co", "Co", "Co", "Co", "Co", "Co", "Co", "Co", "Co", "Co", "Co", "Co", "Co", "Co", "Co", "Co", "Co", "Co", "Co", "Co", "Co", "Co", "Co", "Co", "Co", "Co", "Co", "Co", "Co", "Co", "Co", "Co", "Co", "Co", "Co", "Co", "Co", "Co", "Co", "Co", "Co", "Co", "Co", "Co"], "positions_angstrom": [[-14.288, -0.324, 5.5], [-27.188, -5.12, 5.5], [-6.363, -1.895, 5.5], [-19.264, -6.69, 5.5], [-5.072, 1.772, 6.428], [-17.973, -3.023, 6.428], [-10.917, -2.257, 6.429], [-23.818, -7.052, 6.429], [-4.537, -1.643, 6.149], [-17.438, -6.438, 6.149], [-12.741, 0.679, 6.149], [-25.642, -4.116, 6.149], [-8.908, 1.935, 6.781], [-21.809, -2.86, 6.781], [-0.813, -0.092, 6.781], [-13.714, -4.887, 6.781], [-9.426, 0.166, 6.499], [-22.327, -4.629, 6.499], [-2.361, 0.91, 6.499], [-15.262, -3.885, 6.499], [-8.408, -1.944, 7.792], [-21.309, -6.739, 7.792], [-2.968, 3.173, 7.793], [-15.869, -1.622, 7.793], [-12.737, -3.861, 8.012], [-25.638, -8.656, 8.012], [-7.499, 1.798, 8.012], [-20.4, -2.998, 8.012], [-1.18, 2.362, 8.211], [-14.081, -2.434, 8.211], [-7.583, -0.162, 8.21], [-20.484, -4.957, 8.21], [-3.961, 1.321, 7.727], [-16.862, -3.474, 7.727], [-10.369, -1.19, 7.727], [-23.27, -5.986, 7.727], [-4.291, -0.567, 7.999], [-17.191, -5.362, 7.999], [-11.852, 0.025, 8.0], [-24.752, -4.77, 8.0], [-5.011, 1.967, 9.244], [-17.911, -2.828, 9.244], [-10.742, -2.364, 9.244], [-23.642, -7.16, 9.244], [-9.138, 0.026, 9.415], [-22.039, -4.769, 9.415], [-2.234, 1.204, 9.415], [-15.135, -3.591, 9.415], [-8.635, -3.21, 9.463], [-21.536, -8.005, 9.463], [-2.185, -0.812, 9.463], [-15.085, -5.607, 9.463], [-13.212, 0.546, 9.463], [-26.113, -4.249, 9.463], [-4.98, -1.851, 9.463], [-17.88, -6.646, 9.463], [-13.529, -1.327, 9.662], [-26.43, -6.122, 9.662], [-6.443, -0.639, 9.662], [-19.344, -5.434, 9.662], [-12.703, -3.648, 10.798], [-25.593, -8.431, 10.781], [-7.313, 1.652, 10.789], [-20.191, -3.147, 10.784], [-3.988, -0.826, 10.824], [-16.877, -5.59, 10.805], [-11.791, 0.417, 10.83], [-24.658, -4.381, 10.807], [-5.036, 0.847, 10.825], [-18.054, -4.01, 10.701], [-11.474, -1.515, 10.797], [-24.498, -6.352, 10.768], [-8.032, -0.247, 10.882], [-20.97, -5.051, 10.883], [-1.603, 2.126, 10.889], [-14.473, -2.698, 10.888], [-8.42, -2.127, 11.1], [-21.309, -6.922, 11.068], [-3.112, 3.31, 11.099], [-15.961, -1.459, 11.107], [-9.261, 0.428, 12.214], [-22.173, -4.429, 12.257], [-2.176, 0.86, 12.212], [-15.092, -3.947, 12.23], [-13.729, -1.67, 12.631], [-26.551, -6.343, 12.48], [-6.668, -0.597, 12.452], [-19.622, -5.363, 12.51], [-1.882, 4.802, 12.556], [-14.78, -0.052, 12.628], [-6.431, -2.514, 12.538], [-19.444, -7.323, 12.817], [-4.548, 3.74, 12.491], [-17.422, -1.066, 12.418], [-9.219, -3.39, 12.461], [-22.136, -8.195, 12.447], [-5.104, 1.838, 12.621], [-17.852, -3.026, 12.434], [-10.811, -2.254, 12.519], [-23.701, -6.976, 12.509], [-4.124, -0.465, 13.722], [-17.102, -5.541, 13.694], [-11.498, -0.017, 13.66], [-24.719, -4.616, 13.682], [-8.533, -2.382, 13.944], [-21.247, -7.23, 13.812], [-3.244, 3.539, 13.826], [-16.249, -1.215, 13.866], [-9.433, -0.734, 13.649], [-21.38, -5.371, 13.705], [-2.029, 2.072, 13.671], [-15.132, -2.725, 13.701], [-12.25, -1.925, 13.784], [-25.12, -6.619, 13.716], [-5.901, 0.509, 13.742], [-18.563, -4.294, 13.622], [-12.506, -3.796, 14.106], [-25.799, -8.361, 13.981], [-7.522, 1.462, 14.22], [-20.075, -3.393, 14.408], [-30.428, -1.163, 15.747], [-29.516, -3.545, 16.103], [-31.106, -5.503, 15.862], [-31.9, -3.121, 16.032], [-33.428, -5.21, 16.101], [-34.888, -7.147, 15.572], [-34.278, -2.778, 15.974], [-35.783, -4.766, 15.98], [-37.28, -6.859, 15.899], [-38.842, -8.839, 15.728], [-38.253, -4.522, 15.948], [-39.701, -6.43, 16.153], [-41.205, -8.431, 15.882], [-42.637, -10.536, 15.82], [-42.087, -6.127, 16.015], [-43.632, -8.16, 16.072], [-45.078, -10.144, 15.854], [-46.728, -12.094, 15.974], [-46.03, -7.741, 15.987], [-47.579, -9.722, 15.983], [-49.108, -11.807, 15.772], [-50.58, -13.983, 15.802], [-50.006, -9.427, 16.1], [-51.419, -11.475, 16.04], [-52.942, -13.435, 15.848], [-53.919, -11.07, 16.092], [-28.401, -4.572, 17.85], [-29.383, -2.127, 17.958], [-30.856, -4.179, 17.908], [-31.733, -1.696, 17.839], [-33.246, -3.741, 17.938], [-34.783, -5.83, 17.883], [-32.328, -6.172, 17.924], [-35.648, -3.368, 17.856], [-37.152, -5.428, 17.874], [-38.6, -7.488, 17.888], [-36.202, -7.813, 17.786], [-39.53, -4.994, 17.937], [-41.064, -7.104, 17.947], [-42.517, -9.124, 17.867], [-40.12, -9.452, 17.842], [-43.457, -6.677, 17.887], [-44.968, -8.747, 17.902], [-46.423, -10.724, 17.865], [-44.036, -11.096, 17.842], [-47.36, -8.34, 17.917], [-48.852, -10.455, 17.885], [-50.319, -12.504, 17.832], [-47.951, -12.775, 17.899], [-51.28, -10.063, 17.94], [-52.762, -12.12, 17.918], [-51.84, -14.437, 17.899], [-30.388, -1.096, 19.916], [-29.497, -3.494, 19.916], [-31.002, -5.523, 19.916], [-31.893, -3.125, 19.916], [-33.398, -5.154, 19.916], [-34.902, -7.182, 19.916], [-34.289, -2.756, 19.916], [-35.794, -4.785, 19.916], [-37.298, -6.814, 19.916], [-38.803, -8.842, 19.916], [-38.19, -4.416, 19.916], [-39.694, -6.445, 19.916], [-41.199, -8.474, 19.916], [-42.704, -10.502, 19.916], [-42.09, -6.076, 19.916], [-43.595, -8.105, 19.916], [-45.1, -10.133, 19.916], [-46.605, -12.162, 19.916], [-45.991, -7.736, 19.916], [-47.496, -9.764, 19.916], [-49.001, -11.793, 19.916], [-50.506, -13.822, 19.916], [-49.892, -9.396, 19.916], [-51.397, -11.424, 19.916], [-52.902, -13.453, 19.916], [-53.793, -11.056, 19.916], [-28.401, -4.416, 21.919], [-29.292, -2.018, 21.919], [-30.797, -4.047, 21.919], [-31.688, -1.65, 21.919], [-33.193, -3.678, 21.919], [-34.698, -5.707, 21.919], [-32.302, -6.076, 21.919], [-35.589, -3.31, 21.919], [-37.094, -5.338, 21.919], [-38.599, -7.367, 21.919], [-36.203, -7.736, 21.919], [-39.49, -4.969, 21.919], [-40.995, -6.998, 21.919], [-42.5, -9.027, 21.919], [-40.104, -9.396, 21.919], [-43.391, -6.629, 21.919], [-44.896, -8.658, 21.919], [-46.4, -10.687, 21.919], [-44.004, -11.055, 21.919], [-47.292, -8.289, 21.919], [-48.796, -10.318, 21.919], [-50.301, -12.346, 21.919], [-47.905, -12.715, 21.919], [-51.192, -9.949, 21.919], [-52.697, -11.978, 21.919], [-51.806, -14.375, 21.919]]}, "run_times": ["search of a film's placings with PET-MAD (224 atoms): 653 s on 16 vCPUs (AMD EPYC).", "r²SCAN+rVV10 relaxation of a slab, 3 runs (104 to 224 atoms): 325 to 1,992 s each on 60 vCPUs (Intel Xeon).", "r²SCAN+rVV10 relaxation of a slab, 3 runs (120 atoms): 59 to 891 s each on 16 vCPUs (AMD EPYC).", "r²SCAN+rVV10 levels of a slab (224 atoms): 217 s on 60 vCPUs (Intel Xeon)."]}